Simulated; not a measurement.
{"formula": "Mg2Ir", "space_group": "I4/mcm", "property": "optical response and colour of a metal", "method": {"name": "r²SCAN", "program": "dft", "known_error": "In our tests on 21 metals, its reflectance near 633 nm missed the measured one by 4 percentage points in the median, but by 19 to 28 in copper, TiN and AuAl₂, and in an earlier test by 38 in VN."}, "notes": ["The spectrum is that of independent particles, without local fields or spin–orbit coupling. The free electrons' damping isn't calculated, but taken as 0.1 eV. The transitions between bands are smeared by 0.1 eV, and their lifetimes, which would smooth peaks and dips, are left out.", "A reflectance is a flat surface's at normal incidence, and the colour is that of its mirror reflection in daylight. They and ε are means over polarisations. The film is free-standing and has that mean ε, and the sunlight is AM1.5G. The sphere is far smaller than the wavelength, and a value for a range is a mean over photon energy.", "The lowest plasmon is taken as the first energy at which ε₁ rises through zero with an ε₂ under 2, or under 5 if that zero is sharp. The strongest peak of energy loss can lie far higher."], "caution": "The crystal's structure or ground state is in some doubt; see the notes after the results.", "structure": {"cell": {"a": 6.231, "c": 5.765}, "sites": [["Mg", "8h", 0.1954, 0.6954, 0], ["Ir", "4a", 0, 0, 0.25]], "relaxed_in": "r²SCAN", "starting_structure": "a calculated one from the Alexandria database"}, "values": {"unscreened_plasma_energy_of_free_electrons_eV": 5.27, "least_unscreened_plasma_energy_over_polarisations_eV": 4.51, "polarisation_of_plasmon_and_onset": "across c", "lowest_plasmon_eV": 7.68, "interband_onset_eV": null, "reflectance_percent": {"450 nm": 38, "550 nm": 42, "633 nm": 48, "650 nm": 48}, "permittivity_at_633_nm": {"ε1": -2.1, "ε2": 11}, "interband_ε2": {"0.5 eV": 20, "0.75 eV": 14, "1 eV": 11, "1.25 eV": 9.5, "1.5 eV": 12, "2 eV": 11, "3 eV": 8.0, "5 eV": 6.4}, "plasmonic_quality_−ε1/ε2_at_633_nm": 0.19, "colour_CIELAB": {"L*": 71, "a*": 3, "b*": 6, "C*": 6}, "sunlight_absorbed_by_an_opaque_piece_percent": 46, "daylight_through_a_10_nm_film_percent": 41, "width_of_hyperbolic_range_eV": 0.0, "absorption_of_a_small_sphere_in_water_um2_per_um3": {"400 to 700 nm": 22, "700 to 1350 nm": 10}, "mean_interband_ε2_from_800_to_2500_nm": 12}, "ground_state": {"method": "r²SCAN", "program": "dft", "energy_above_hull_meV_per_atom": 32, "magnetic_order": "none"}, "notes_on_the_results": {"notes": ["The free electrons' plasma energy is 5.27 eV (5.6 across c and 4.5 along c). The plasmon is given for light polarised across c, where the crystal conducts best. That polarisation's ε₁ first rises through zero at 3.26 eV, but with an ε₂ of 8.9 that is too damped to count as a plasmon. The lowest zero that is sharp, or has little loss, is the plasmon at 7.68 eV. By axis, the lowest plasmons are: 7.68 eV (a zero at 3.26 eV is too damped) across c and none under 8 eV (a zero at 1.83 eV is too damped) along c.", "Up to 8 eV, the mean ε₂ of the transitions between bands has local peaks of 14 at 1.7 eV and 11 at 4.4 eV. For light polarised across c, the ε₂ of the transitions between bands is already over 1 at 0.3 eV, the lowest energy that is looked at, so no onset is given. A clear window, in which it stays under 1 just above the plasmon, is looked for only where the plasmon lies under 5 eV.", "At 633 nm, by axis, ε is −3.6 + 13i across c and 0.86 + 8.2i along c. Depending on the polarisation, it reflects 53% across c and 37% along c, a contrast of 16 points.", "The absorption of a small sphere of it in water has no strong, clear peak between 0.5 and 5 eV, but rises to 83 μm² per μm³ by 5 eV. The sphere's plasmon needs ε₁ near −3.5 and a small ε₂.", "From 1.83 eV to 3.25 eV, ε₁ is negative for one polarisation and positive for another, and that is the widest of several such stretches. But to count as hyperbolic it has to be larger in size than ε₂ in both, and no such range is 0.05 eV wide. Within that stretch it comes nearest at 2.18 eV, where ε is −2.5 + 11i across c and 1.8 + 7.7i along c.", "The remaining notes are on the crystal's structure and ground state.", "Another structure of this formula, one built by analogy with a form of Mg₂Rh, in space group I4/mmm, lies 15 meV per atom below the crystal.", "Spin–orbit coupling takes the ground state's density of states at the Fermi level from 0.43 to 0.54 per eV per atom."]}, "run_times": {"this_property": ["r²SCAN single point with independent-particle optics (6 atoms, 8×8×8 k-mesh, 82 bands, k·p interpolation between the k-points): 85 s on 4 vCPUs (Intel Xeon)."]}}